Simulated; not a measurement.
{"formula": "MgNiP4O12", "space_group": "C2/c", "property": "orbital make-up of the electronic states", "method": {"name": "r²SCAN+U (U = 2.4 eV on Ni), with Löwdin's projections of the states", "program": "our DFT code", "known_error": "In our tests on eleven compounds of Cr to Ni, VASP's U, which acts on other orbitals than our DFT code's, gave the d states 1 to 9 points more of the valence edge, in one made the lowest empty state another band's, and moved the d states' centre up by up to 0.4 eV and the anion's p down by up to 0.6 in the five where those were compared, while another choice of orbitals often changes a share by 10 to 60% of itself."}, "notes": ["Our DFT code projects the states on free atoms' orbitals, made orthogonal by Löwdin's method, and our own script averages over energy, so counts and shares are approximate.", "A shell's centre is the mean energy of the middle 80% of its filled states, over all its element's atoms, and its marks are the means around their 10% and 90% points. Its count includes its share of the bonds, so a formally empty shell has one too.", "Energies are from the valence-band top, and states are counted down to −12 eV. A shell may have gaps between its marks, so its centre is a mean and needn't be a level. Weight in a distant band can pull a mark far out, and the centre too.", "The U lowers the filled states of the shell that it acts on and raises the empty ones, so these figures depend on its size.", "The shares of the highest filled and the lowest empty state are means over any states that are degenerate with them. Those within 0.3 eV can differ, since a flatter band nearby can outweigh that state.", "The rest of the states lies in shells that aren't named, such as most elements' outer s, or in no orbital, as between the atoms. Most metals' empty p shells aren't projected on, so their neighbours' counts and shares take in part of that weight.", "The remaining notes are on the crystal's structure and ground state.", "In our tests on oxides of divalent Mn or Ni, the gap in r²SCAN with a U was mostly too narrow, by up to 1.8 eV.", "r²SCAN+U can choose the wrong magnetic order, or give one to a crystal that really has none."], "caution": "Some of these results are doubtful; see the notes after them.", "structure": {"cell": {"a": 11.687, "b": 8.248, "c": 9.934, "beta": 118.73}, "sites": [["Mg", "4e", 0, 0.554, 0.25], ["Ni", "4c", 0.25, 0.25, 0], ["P", "8f", 0.0093, 0.2382, 0.4774], ["P", "8f", 0.197, 0.0091, 0.6973], ["O", "8f", 0.0293, 0.3811, 0.4035], ["O", "8f", 0.049, 0.2581, 0.9169], ["O", "8f", 0.0745, 0.1064, 0.1507], ["O", "8f", 0.1458, 0.1469, 0.5682], ["O", "8f", 0.2009, 0.4175, 0.8233], ["O", "8f", 0.2341, 0.076, 0.8499]], "relaxed_in": "r²SCAN+U (U = 2.4 eV on Ni)", "starting_structure": "a calculated one from the Materials Project"}, "values": {"filled_shells": {"Ni 3d": {"electrons_per_atom": 8.2, "centre_eV": -1.82, "lower_mark_eV": -4.7, "upper_mark_eV": -0.2}, "P 3p": {"electrons_per_atom": 1.1, "centre_eV": -5.98, "lower_mark_eV": -10.2, "upper_mark_eV": -1.9}, "O 2p": {"electrons_per_atom": 5.1, "centre_eV": -3.15, "lower_mark_eV": -7.5, "upper_mark_eV": -0.6}}, "shares_within_0.3_eV_of_the_valence_band_top_percent": {"O 2p": 65, "Ni 3d": 32, "P 3p": 1, "the rest": 2}, "shares_within_0.3_eV_of_the_conduction_band_bottom_percent": {"Ni 3d": 86, "O 2p": 7, "P 3p": 2, "the rest": 5}, "shares_of_the_highest_filled_state_percent": {"O 2p": 63, "Ni 3d": 34, "P 3p": 1, "the rest": 2}, "shares_of_the_lowest_empty_state_percent": {"Ni 3d": 87, "O 2p": 8, "P 3p": 2, "the rest": 4}}, "ground_state": {"method": "r²SCAN+U", "program": "our DFT code", "energy_above_hull_meV_per_atom": 0, "magnetic_order": "antiferromagnetic"}, "notes_on_the_results": {"notes": ["What a shell has below the lowest energy that is counted, as in the 2s bands of N, O and F, is left out, so its count can be short. That limit may run through a band here, so the marks and centres of P 3p may depend on it."]}, "run_times": {"this_property": ["Our DFT code, r²SCAN+U single point with density of states (36 atoms, 4×4×4 k-mesh, 9×9×9 k-mesh for the density of states, spin-polarised): 6.6 min on 16 vCPUs (AMD EPYC)."]}}